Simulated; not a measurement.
{"formula": "Nb5VSb2", "space_group": "P-4m2", "property": "magnetic ground state among collinear orders", "method": {"name": "r²SCAN", "program": "dft", "known_error": "On metals of V to Ni other than oxides and halides in our tests, it told rightly whether a magnet has a net moment or is an antiferromagnet in 82 of 96, made strong magnets' net moments 14% too large on average, and gave moments to 13 of 22 that have no magnetic order. Its competing phases and elements may have used any of our builds. Put on one zero, their energies agreed within 0.13 meV per atom in nine of ten, but about one magnetic run in fifty ended in another state."}, "notes": ["The values leave out spin–orbit coupling."], "values": {"magnetic_order": "none", "kind_of_order_is_decided_in_this_method": true, "net_moment_μB_per_formula_unit": 0.0}, "structure": {"cell": {"a": 5.242, "c": 5.204}, "sites": [["Nb", "1a", 0, 0, 0], ["Nb", "4k", 0.2501, 0.5, 0.2475], ["V", "1d", 0, 0, 0.5], ["Sb", "2g", 0, 0.5, 0.7433]], "relaxed_in": "r²SCAN", "starting_structure": "a calculated one from the Open Quantum Materials Database"}, "ground_state": {"method": "r²SCAN", "program": "dft", "energy_above_hull_meV_per_atom": 31}, "notes_on_the_results": {"notes": ["No lower state came from starting with parallel or opposed spins. The first, coarse run had moments, which died in the relaxation."]}}